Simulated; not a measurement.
{"formula": "ScRh2Zn", "space_group": "P4/mmm", "property": "electric field gradients and quadrupole couplings", "method": {"name": "r²SCAN", "program": "dft", "known_error": "In our tests on 74 crystals, 83 quadrupole couplings of various elements lay typically 10% from the measured ones, and within 25% four times in five, though small ones can be far off."}, "notes": ["The gradients are for atoms at rest. Vzz is the tensor's principal value of largest size. A coupling is the size of eQVzz/h, for the isotope's tabulated quadrupole moment Q (Stone, IAEA, INDC(NDS)-0833, 2021)."], "caution": "Some of these results are doubtful; see the notes after them.", "values": {"sites": {"Sc": {"Vzz_1e21_V_per_m2": -0.03}, "Rh": {"Vzz_1e21_V_per_m2": null}, "Zn": {"Vzz_1e21_V_per_m2": -0.54, "asymmetry": 0.0, "isotope": "67Zn", "quadrupole_coupling_size_MHz": 1.58, "highest_NQR_line_MHz": 0.475}}}, "structure": {"cell": {"a": 3.136, "c": 6.029}, "sites": [["Sc", "1a", 0, 0, 0], ["Rh", "2h", 0.5, 0.5, 0.2648], ["Zn", "1b", 0, 0, 0.5]], "relaxed_in": "r²SCAN", "starting_structure": "a calculated one from the Open Quantum Materials Database"}, "ground_state": {"method": "r²SCAN", "program": "dft", "energy_above_hull_meV_per_atom": 22, "magnetic_order": "none"}, "notes_on_the_results": {"notes": ["In 10²¹ V/m², Vzz comes out as −0.15 (asymmetry 0.00) at Rh. That isn't given as a value, since it changes much with the k-points.", "At Sc, a coarser mesh of k-points changes the gradient by 45%.", "At Zn, a coarser mesh of k-points may change the gradient by up to a quarter, or by 0.04 × 10²¹ V/m² where it is small.", "At Sc the asymmetry comes out as 0.00, with Vzz along c (towards a neighbouring Zn), and 45Sc's coupling and highest NQR line as 0.153 and 0.033 MHz. Only Vzz is given as a value, and it shows only that the gradient is near zero, since in a metal so small a one may be mostly the k-mesh's noise.", "The remaining notes are on the crystal's structure and ground state.", "The crystal lies 22 meV per atom above another structure of this formula, one from OQMD in space group P4/mmm too but with its atoms arranged differently."]}, "run_times": {"this_property": ["r²SCAN single point with electric field gradients (4 atoms, 16,250 k-points): 15 s on 16 vCPUs (Intel Xeon).", "r²SCAN single point with electric field gradients (4 atoms, 6,498 k-points): 28 s on 4 vCPUs (Intel Xeon).", "Together these used 5.9 vCPU-minutes."]}}